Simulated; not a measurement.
{"formula": "Y4Ru3Rh", "space_group": "Pmmm", "property": "plasma frequency and Fermi velocity", "method": {"name": "r²SCAN", "program": "The DFT code and BoltzTraP2 26.3.1", "known_error": "In our tests on 28 metals, its plasma frequencies missed the measured ones by 13% in the median and were mostly too high, most of all in the magnets Fe and FeSn, at 1.7 and 2.6 times the measured."}, "notes": ["BoltzTraP2 interpolated the bands from 572 irreducible k-points. The sums over the Fermi surface are at 300 K, without spin–orbit coupling. The plasma frequency is Drude's, unscreened. All electrons are taken to have one mean free path λ, which isn't calculated. Correlations that make electrons heavier are left out."], "structure": {"cell": {"a": 3.403, "b": 4.802, "c": 9.592}, "sites": [["Y", "1a", 0, 0, 0], ["Y", "1c", 0, 0, 0.5], ["Y", "2r", 0, 0.5, 0.2474], ["Ru", "1f", 0.5, 0.5, 0], ["Ru", "2s", 0.5, 0, 0.2515], ["Rh", "1h", 0.5, 0.5, 0.5]], "relaxed_in": "r²SCAN", "starting_structure": "a calculated one from the Alexandria database"}, "values": {"plasma_frequency_eV": 6.12, "rms_fermi_velocity_1e5_m_per_s": 7.16, "resistivity_times_mean_free_path_1e-16_ohm_m2": 9.79, "lowest_plasma_frequency_eV": 5.79, "highest_plasma_frequency_eV": 6.3, "resistivity_times_mean_free_path_along_best_axis_1e-16_ohm_m2": 8.96, "resistivity_times_mean_free_path_along_worst_axis_1e-16_ohm_m2": 11.2}, "ground_state": {"method": "r²SCAN", "program": "dft", "energy_above_hull_meV_per_atom": 19, "magnetic_order": "none"}, "notes_on_the_results": {"notes": ["The plasma frequency is 6.30 eV along b, 6.26 along a and 5.79 along c, with a root mean square of 6.12. On their own k-mesh, these sums have 0.55 states per eV and atom at the Fermi level.", "The resistivity times λ is 8.96 × 10⁻¹⁶ Ω m² along a, 9.51 along b and 11.2 along c, with a harmonic mean of 9.79."]}, "run_times": {"this_property": ["r²SCAN single point with band energies (8 atoms, 288 k-points, bands at 92 k-points): 19 s on 4 vCPUs (AMD EPYC).", "r²SCAN single point with band energies, 4 runs (8 atoms, 288 k-points): from 8 s to 13 s (both of those: bands at 320 k-points) on 16 vCPUs, summing to 42 s.", "BoltzTraP2, band interpolation and Boltzmann transport, 3 runs (8 atoms, 8 bands): from 10 s (225 irreducible k-points) to 14 s (92 irreducible k-points) on 4 vCPUs (Intel Xeon), summing to 36 s.", "Together these used 15 vCPU-minutes."]}}